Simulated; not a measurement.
{"formula": "Ce6WO12", "space_group": "R-3", "property": "magnetic ground state among collinear orders", "method": {"name": "r²SCAN+U (U = 1 eV on Ce and 3 eV on W)", "program": "dft", "known_error": "On oxides and halides of Ce and uranium we have tested it on only two measured magnets, which are too few to give its error."}, "notes": ["The moments are spins alone, and a site's is that within a sphere whose radius is about 0.4 of its atom's shortest bond. That holds only a third to three quarters of a 4d or 5d ion's spin.", "The values with spin–orbit coupling rest on a further run, with no atom moved and the spins started along c. All the others leave it out. A small change in Ce's spin doesn't show that the coupling matters little.", "The polarisation is averaged over about 0.1 eV.", "The magnetic orders were compared without spin–orbit coupling, which is strong on W, and can change which is lowest."], "caution": "Some of these results are doubtful; see the notes after them.", "values": {"magnetic_order": "ferromagnetic", "kind_of_order_is_decided_in_this_method": false, "net_moment_μB_per_formula_unit": 6.0, "magnetisation_T": 0.24, "site_moments_μB": {"Ce": 0.79, "W": 0.46}, "spin_polarisation_at_fermi_level_percent": 100, "whole_band_gap_of_the_insulating_spin_eV": 4.36, "with_spin_orbit": {"sizes_of_spin_moments_μB": {"Ce": 0.78, "W": 0.43}, "net_spin_moment_μB_per_formula_unit": 5.87}, "without_it_on_the_same_k_points": {"sizes_of_spin_moments_μB": {"Ce": 0.79, "W": 0.46}, "net_spin_moment_μB_per_formula_unit": 6.0}, "list_of_orders": [{"order": "parallel spins", "energy_meV_per_magnetic_atom": 0}, {"order": "spins opposed in 2/3 of the W–W pairs at 6.70 Å, 2/3 of the Ce–Ce pairs at 3.72 Å and 2/3 of the Ce–W pairs at 3.71 Å", "energy_meV_per_magnetic_atom": 0.6}, {"order": "spins opposed in none of the W–W pairs at 6.70 Å, 1/3 of the Ce–Ce pairs at 3.72 Å and 5/6 of the Ce–W pairs at 3.71 Å", "energy_meV_per_magnetic_atom": 1.4}, {"order": "spins opposed in all of the W–W pairs at 6.70 Å, none of the Ce–Ce pairs at 3.72 Å and all of the Ce–W pairs at 3.71 Å", "energy_meV_per_magnetic_atom": 1.6}, {"order": "Ce opposed to W (spins opposed in none of the W–W pairs at 6.70 Å, none of the Ce–Ce pairs at 3.72 Å and all of the Ce–W pairs at 3.71 Å)", "energy_meV_per_magnetic_atom": 45}]}, "structure": {"cell": {"a": 10.179, "c": 9.675}, "sites": [["Ce", "18f", 0.0484, 0.256, 0.6532], ["W", "3a", 0, 0, 0], ["O", "18f", 0.0359, 0.2254, 0.4021], ["O", "18f", 0.0409, 0.1869, 0.8952]], "relaxed_in": "r²SCAN+U (U = 1 eV on Ce and 3 eV on W)", "starting_structure": "a calculated one from the Alexandria database"}, "ground_state": {"method": "r²SCAN+U", "program": "dft", "energy_above_hull_meV_per_atom": 8}, "notes_on_the_results": {"notes": ["By their coarse meshes of k-points, the list's energies can be several meV off.", "One compound that might be among its lowest competing phases, Ce₁₆O₂₇ (from the Materials Project, space group P1, with 86 atoms in its primitive cell), went uncalculated, so the energy above the hull may be too low.", "The lowest calculated mixture of competing phases rests on the fitted energy of W, with which that metal's compounds are usually off by 0.1 eV for each of its atoms, and seldom by over 0.3. Alloys and other metal-rich compounds of W are left out in r²SCAN+U, and one of them might lower the mixture.", "The magnetic order is undecided, since the lowest states are too close to rank with confidence. One of them has a net moment of 2.3 μB per formula unit, and the values are for another.", "This is the lowest state found from 26 collinear starts. The list's distances and energies, per Ce or W atom, are from rougher runs with fewer k-points, on the structure relaxed from parallel spins. The list leaves out further states, from +1.5 up.", "The W ions lie on a symmetry axis and, by a rough count from the net moment, may have their d level partly filled. Uniform strains that split it led to no clearly lower state, but no run started from a Jahn–Teller distortion that alternates from ion to ion. So r²SCAN+U could have missed a gap that needs such a distortion, or an order of the orbitals or charges.", "The electrons with a U may settle in several states, and this is the lowest that a search found in this cell. The moment on Ce is the spin alone, without the orbital moment, which opposes the spin and is usually larger. A run that starts from free atoms' orbitals, with high parallel spins, ends instead in another metallic state. That lies 14 meV per atom above the lowest state that a search of the orbitals finds, with both on a starting guess that a learned potential had relaxed and DFT hadn't.", "The ground state's Fermi level lies less than 0.1 eV below a gap of about 1.1 eV, with 1 hole between them for every 19 atoms. It is a half-metal, with its gap in the minority spin.", "The crystal comes out as a metal with its U, which suits insulators: a U favours moments, and an order of charges or orbitals that would open a gap can be missed."]}}